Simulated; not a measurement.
{"film": "amorphous InGaZnO₄ of low density (4.75 g/cm³)", "defect": "one H in an oxygen vacancy", "method": "Plane-wave PAW DFT in VASP 6.6.1, with the potentials In_d, Ga_d_GW, Zn, O and H, at 450 eV, in a periodic amorphous cell of about 72 metal atoms, made self-consistent at the one k-point (¼, ¼, ¼). Each run begins with a rough one in PBEsol, which in a charged cell gives a BRMIX warning, as it starts from neutral atoms. Every run is a single point at a structure that r²SCAN relaxed in our DFT code, in a cell that a learned potential had quenched. A defect's structure is a minimum from a search about one site. It needn't be the lowest there, nor its charge the stable one. The cell has one defect for about 100 O, and a uniform background cancels any charge. Its O are matched to the perfect film's by the least movement, which also names any vacant site, and a distance from the defect is from the nearest of that site and its H. r²SCAN and LAK are meta-GGAs, and HSE06 is a screened hybrid. A shift is a core electron's binding energy, as XPS sees it, less its element's mean in the perfect cell. An initial-state shift has no hole, and is that of the depth of r²SCAN's 1s level, for the metals too. A shift with the hole comes from the cost in total energy of taking an electron from one atom's O 1s, In 3d, Ga 2p or Zn 2p shell and out of the cell, while the valence electrons relax, without spin, and the atoms and the other core electrons are held. That cost less the 1s level's depth is set against its mean over eight O, or two atoms of that metal, drawn at random from the perfect cell, and the difference is added to the initial-state shift. A defect's cell is aligned with the perfect one on the levels of the half of the atoms that lie furthest from the defect. The atoms described are any hydroxyl's O, the nearest metal to any H on metal and, where electrons are trapped, the nearby metal or pair of metals whose spheres gain most s electrons in r²SCAN. Beside an H, those must also match the metals that hold the electrons in our DFT code. If that leaves no O or no metal, the most changed one is added, which is that within 4 Å whose 1s level the defect moves most, up or down. In, Ga and Zn count as bonded to O within 2.65, 2.35 and 2.5 Å, and to H within 2.45, 2.2 and 2.25, and H to O within 1.3.", "film's_making": "The film is modelled by 8 cubic, periodic and stoichiometric cells of 168 atoms, with no surface and no hydrogen of their own. A learned potential cooled each from a melt, at 10 K/ps from 1,900 to 700 K, in a swollen box that it then released, which left it less dense, with wider voids. r²SCAN relaxed the cells to zero pressure, though a cube keeps a shear stress of about 1 GPa, and aged them: it put a vacancy (neutral, and +2) or a proton at each O, or a hydride beside each metal atom, relaxed, undid that and relaxed again, and kept any form that was over 0.04 eV lower with no O–O or metal–metal bond. A wider search can still find lower ones. A sputtered or ALD film isn't made so, and its structure may differ.", "known_errors": "An initial-state shift can have the wrong sign beside a defect: in our first 450 or so defects, r²SCAN's hole added 0.4 to 1.0 eV at a hydroxyl, and took 0.3 to 1.0 eV from a metal with trapped electrons, 0.2 ± 0.1 from a hydride's metal and 0.1 ± 0.2 from an O beside a vacancy. Beside a charged defect that was alone, with no free carriers, the shifts would be roughly 0.2 eV higher for each positive charge and lower for each negative one, which can be 100% of them, and that isn't added. The few drawn atoms leave the zero of the shifts with a hole unsure by about 0.04 eV, or 8% of a shift of 0.5 eV. In five defects' cells, a cutoff of 600 eV or four k-points moved r²SCAN's shifts by at most 0.01 eV, or 2% of their mean size. Between gases, such shifts were within about 5% of those of PySCF with all electrons, though each metal had only two or three gases. No larger cell was tried, and no second code has repeated a film.", "lab_check": "Against hydroxyls' measured O 1s shifts in eight crystalline hydroxides and oxyhydroxides, r²SCAN's were 14% (0.16 eV) off on average, mostly too small, which passes our bar of 25%. LAK's and HSE06's were 12% off. In amorphous InGaZnO₄, ZnGa₂O₄ and ZnAl₂O₄, seven separations of O 1s from a metal's line, less the same in that metal's own oxide, were 92% (0.23 eV) off in r²SCAN, which misses that bar, though the sources themselves scatter by 0.1 to 0.3 eV. The shifts of metal–metal bonds in GaSe and InSe had the right sign and were 33% too small, but are too few for a test. No shift at a vacancy or a hydride was checked.", "series": "XPS shifts: single H atoms in oxygen vacancies in amorphous InGaZnO₄ of low density (4.75 g/cm³)", "cell": {"name": "cell 7, site 149", "atoms_with_no_defect": "In24 Ga24 Zn24 O96", "side_Å": 13.74, "film's_density_g/cm³": 4.75}, "charge": "−1", "hydrogen_is": "H on metal", "metals_about_the_vacant_site_in_the_perfect_film": "InGaZn", "atoms_within_4_Å_of_the_defect_or_described_below,_by_their_numbers_in_this_cell,_xyz_in_Å": "the vacant site: -0.92 -0.74 0.33; H 167: 0.00 0.00 0.00; Ga 28: -0.40 1.48 -0.20; In 15: -1.36 -2.04 -0.70; Zn 57: -1.40 -1.48 1.86; O 121: -0.82 0.18 2.74; O 88: 1.07 2.33 0.53; O 98: -0.66 1.96 -1.96; O 155: -0.73 -1.35 -2.64; Zn 53: 2.73 1.38 0.23; O 142: -1.86 2.44 0.41; In 19: 0.84 1.55 2.60; O 117: -3.33 -1.89 2.40; O 128: -0.90 -4.19 -0.29; O 152: 2.71 0.77 2.11; O 113: 3.39 0.05 -0.98; O 160: -0.74 -3.11 2.94; In 13: -0.66 0.75 -3.56; O 104: -2.85 -2.71 -2.15; Zn 70: 2.94 -1.43 -1.92", "about_this_form": ["Its H is bonded as at charge +1, and metals nearby trap the two further electrons. Except in Ga-rich films with no In, such forms nearly always lie over their site's form at +1 in HSE06, even with the Fermi level at the conduction edge."], "atoms": [{"line": "O 1s of atom 128", "is": "the most changed O within 4 Å", "neighbours_(and_how_many_O_each_metal_has)": "Zn at 1.94 Å (4 O), Zn at 1.95 Å (4 O), Zn at 2.04 Å (4 O), In at 2.23 Å (3 O)", "from_the_defect_Å": 3.5, "in_the_perfect_film": "Zn at 1.98 Å (4 O), Zn at 2.04 Å (4 O), In at 2.07 Å (4 O), Zn at 2.15 Å (4 O)", "moved_from_there_Å": 0.1, "initial-state_shift_in_r²SCAN_eV": 0.02, "of_which_the_change_from_the_perfect_film_eV": -0.74, "shift_with_the_hole_eV": {"r²SCAN": -0.28, "LAK": -0.32, "HSE06": -0.34}}, {"line": "Ga 2p of atom 28", "is": "the nearest metal to an H on metal", "neighbours": "O at 1.84, 1.85 and 1.86 Å; H at 1.54 Å; nearest metal Zn at 2.75 Å", "from_the_defect_Å": 1.54, "in_the_perfect_film": "O at 1.83, 1.84, 1.85 and 1.86 Å; nearest metal Zn at 2.73 Å", "moved_from_there_Å": 0.56, "initial-state_shift_in_r²SCAN_eV": -0.36, "of_which_the_change_from_the_perfect_film_eV": 0.0, "shift_with_the_hole_eV": {"r²SCAN": -0.57, "LAK": -0.58, "HSE06": -0.64}}, {"line": "In 3d of atom 15", "is": "a metal with a share of the trapped electrons", "neighbours": "O at 2.16, 2.19 and 2.23 Å; nearest metal Zn at 2.62 Å", "from_the_defect_Å": 1.71, "in_the_perfect_film": "O at 2.02, 2.03, 2.07 and 2.09 Å; nearest metal Ga at 3.07 Å", "moved_from_there_Å": 0.45, "s_electrons_gained_in_r²SCAN": 0.2, "initial-state_shift_in_r²SCAN_eV": 0.11, "of_which_the_change_from_the_perfect_film_eV": -0.33, "shift_with_the_hole_eV": {"r²SCAN": -0.41, "LAK": -0.35, "HSE06": -0.48}}], "other_atoms_within_4_Å": {"columns": "the atom (and its neighbours), its distance from the defect in Å, its initial-state shift in r²SCAN, and the change in that from the perfect film, in eV", "rows": ["Zn 57 (3 O, was 4 O) 1.77 0.31 0.48", "O 121 (InGaZn) 2.58 -0.01 0.22", "O 88 (InGaZn2) 2.62 -0.13 0.20", "O 98 (InGaZn) 2.85 -0.34 0.15", "O 155 (In3Ga) 3.04 -0.50 -0.20", "Zn 53 (4 O) 3.06 -0.33 0.17", "O 142 (InGaZn) 3.10 -0.46 0.07", "In 19 (5 O) 3.14 -0.47 0.36", "O 117 (In3Zn) 3.38 -0.11 -0.10", "O 152 (In2Zn) 3.52 -0.52 0.14", "O 113 (InZn2) 3.53 -0.24 0.07", "O 160 (In2Zn2) 3.54 0.03 -0.26", "In 13 (5 O) 3.70 -0.11 0.01", "O 104 (InGa2) 3.71 -0.17 -0.25", "Zn 70 (3 O) 3.79 0.86 0.05"]}, "initial-state_shifts_in_r²SCAN_of_the_cell's_95_O": {"mean_change_from_the_perfect_film_of_the_11_within_4_Å_eV": -0.06, "greatest_eV": {"here": 0.8, "at_the_same_sites_in_the_perfect_film": 0.76}, "number_over_+0.8_eV": {"here": 1, "at_the_same_sites_in_the_perfect_film": 0}}, "rough_addition_to_the_shifts_beside_the_defect_if_it_were_alone,_with_no_background_or_free_carriers,_as_a_point_charge_in_the_film's_calculated_static_permittivity_eV": -0.31, "mean_seconds_for_one_hole_on_16_vCPUs,_with_the_last_two_starting_from_r²SCAN's_orbitals": {"the start in PBEsol": 251, "r²SCAN": 377, "LAK": 409, "HSE06": 2093}, "run_times": ["r²SCAN ground state, with core levels and field gradients, in VASP, 2 runs (168 atoms): 618 to 931 s each on 16 vCPUs (AMD EPYC, Intel Xeon).", "single points with a core hole in r²SCAN, then LAK, then HSE06, in VASP, 3 runs (168 atoms): 2,582 to 3,576 s each on 16 vCPUs (AMD EPYC).", "LAK ground state, with core levels and field gradients, in VASP (168 atoms): 1,144 s on 16 vCPUs (AMD EPYC).", "HSE06 ground state, with core levels and field gradients, in VASP (168 atoms): 3,167 s on 16 vCPUs (AMD EPYC)."]}